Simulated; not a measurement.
{"property": "capture of carriers at a defect's level", "host": "monoclinic HfO₂", "formula": "HfO2", "space_group": "P2_1/c", "defect": "Os on a site of Hf", "symbol": "Os_Hf", "level": "(-3/-4)", "series": ["Capture at the levels of Os_Hf in monoclinic HfO₂", "Capture at the (-3/-4) level of Os_Hf in monoclinic HfO₂, alone and with a neighbouring defect", "Capture at the (-3/-4) level of defects on a site of Hf in monoclinic HfO₂", "Capture at the (-3/-4) level of Os on a cation's site, in several hosts"], "method": "Every value is calculated by DFT, and not measured, in our plane-wave PAW DFT code. Each is under its method's name: the screened hybrid HSE06; DD-r²SCAN, which is r²SCAN with a share of 1/ε∞ = 0.22 of unscreened exact exchange; the middle-range hybrid HISS; or plain r²SCAN, whose gap is too narrow. The cell has 144 sites, on r²SCAN's lattice, with one mean-value k-point and smooth cutoffs centred on 510 eV (HSE06 and HISS) and 540 eV (DD-r²SCAN and r²SCAN). Each charge's start came from a search of many sites, shapes and spins in r²SCAN and HSE06. HSE06 relaxed those starts. To find two states that a downhill path joins, one charge's structure is then given the other charge and relaxed. Each method relaxed both states at those spins, and followed each along the line through the minima, with closed shells kept unpolarised. Lower electronic states were searched for at both minima's structures, and not at the other points. The points take a looser SCF tolerance than the default, which moved a test's energy by under 0.2 meV. Where the carrier leaves its orbital on the defect, the difference of the two curves is extended as a straight line. Levels have Kumagai and Oba's correction (Phys. Rev. B 89, 195205), and count from that method's own band edges. The ions beyond the cell are added, as a second vibration that a point charge displaces, to the relaxation energies, Huang–Rhys factors, light, barriers and cross-sections. Cross-sections follow Alkauskas, Yan and Van de Walle (Phys. Rev. B 90, 075202), on each method's anharmonic curves. All take HSE06's electron–phonon coupling with the bands within 26 meV of the edge, uncorrected for the cell's charge, and a point charge's Sommerfeld factor at HSE06's harmonic mean mass. That analysis is by our own code. There is no spin–orbit coupling, dispersion term, vibrational entropy or narrowing of the gap by vibrations.", "lab_check": {"result": "This kind missed most of the marks that were set before it was compared with measurements. Only its levels passed. The figures are HSE06's, mostly for Si, Ge and GaN, and no gate oxide or silicon nitride was checked.", "levels": "Passed in HSE06 and DD-r²SCAN, and missed in the other two. 55 of 57 were found, and missed by 0.13 eV on average (10% of the gap), and by up to 0.67. DD-r²SCAN's missed by 0.13, HISS's by 0.18 and r²SCAN's by 0.28. Differences within a host missed by 0.14 eV, which is 90% of their mean size, though those over 0.2 eV had the right sign in 93% of pairs. The only three in oxides (Ga₂O₃ and ZnO) were all about 0.4 eV too shallow (34 to 71% of their depth). HSE06's gaps of GaN and AlN are 8% too narrow, and the other hybrids' 5 to 16% too wide. Oxides' gaps may be further off.", "relaxation_energies": "Missed. 20 were too large by 0.17 eV on average (53% of the measured mean), as an offset and not a factor, and the other hybrids' were larger still. In GaN about 0.07 eV of that comes from how the measured ones are defined. Changes within a host were good to 28%, and those over 0.1 eV had the right sign in 96% of pairs. Ten phonon energies were 37% too low, largely as they leave out the ions beyond the cell.", "light": "Missed. All 16 energies were too low, by 0.45 eV on average (17%; DD-r²SCAN's missed by 12% and HISS's by 11%) and by up to 1.3 in ZnO, though changes over 0.2 eV within a host all had the right sign. Ten widths in GaN were within 11% on average, but their order was unreliable.", "cross_sections": "Missed badly. 30 of 44 got a value. The 16 that release under three times their relaxation energy were off by a median factor of 10, and by up to 10⁵. The other 14 were off by a median factor of about 6,000, and by up to 10¹⁰ or more, nearly all too low, as were all 7 at attractive centres.", "barriers": "Missed. The cross-sections' own had a value for only 11, which missed by 0.02 eV on average, or as much as their size. Of the 16 classical barriers on the curves, 8 were under 0.1 eV, and the rest were 0.12 to 2.3 eV. So a high barrier or a small cross-section here doesn't show that the real capture is slow."}, "known_error": "A random sample, of 69 levels of 25 defects, was repeated in HSE06 in a cell about twice as large, at one k-point. In gaps over 2 eV the levels moved by 0.3% of the gap on average, the relaxation energies by 1.5% of their mean and the barriers by 5% of theirs. In narrower gaps those were 1.3%, 7% and 27%, the last mostly in a few cases. Cross-sections typically moved under twofold, but at worst by over 10⁵ (in Ge). By the later, fuller set of those repeats, about one in nine distances between the minima, and one in seven Huang–Rhys factors, moved by 10% or more. Searching 26 crossings in all coordinates changed their barriers by about 20% of their mean, and lowered 5 by over 0.1 eV. In a small cell, VASP's HSE06 repeated 172 sums of the two relaxation energies to 0.3% of their mean in the wider gaps, and to 0.5% in the narrower. In one more it ended in another electronic state, and was 55% higher. A barrier that rests on an extended curve is rough. Searching 47 defects again, with three times the random moves, found a state that was over 0.1 eV lower at 5 of their 154 stable charges (3%), all in oxides.", "definitions": "Q is the mass-weighted distance along the straight line from the higher charge's minimum (x = 0) to the lower's (x = 1). A charge's relaxation energy is its energy at the other's structure above its own minimum. Its phonon energy is from the cell's curvature along Q about that minimum, and its Huang–Rhys factor counts the phonons in its relaxation. A barrier on the curves is the least classical energy at which the two states meet, with the carrier at its band's edge. Tunnelling or a crossing off the line can make a real activation energy far lower, and a repulsive centre's field adds to it. Marcus's is (released − λ)²/4λ, for the mean relaxation energy λ, where the two are within twofold. A capture is inverted if it releases more than the final charge's relaxation energy. Light's energies are vertical ones, between the level and that band's edge. They're given where they lie in the gap and both charges keep the carrier on the defect, and don't show that it glows. A width is at half height, for a Gaussian. It takes one vibration along the line for all those in the cell, and so is narrower than they would give wherever soft and stiff ones both take part. A cross-section is for direct capture by many phonons alone, into one final structure, and is the coefficient over √(3kT/m), with the density-of-states mass. It leaves out capture through excited or hydrogen-like states, other vibrations, Auger capture and light, so a real one can be far larger. The carrier is taken to be in its band, though many oxides trap holes by themselves. A host's atom between the sites, with an empty site beside it, has sometimes just swung aside by about 1 Å, with its bonds whole. A small v is a vacancy.", "notes_with_values_in_HSE06_unless_they_name_another_method": ["In this host HSE06 traps a hole with no defect, about 0.11 eV from its band's edge. So a defect binds one only by as much as its level is deeper than that.", "Some of these results are doubtful; see the notes after them."], "band_gap_eV": {"HSE06": 5.72, "DD-r²SCAN": 6.58, "HISS": 6.58, "r²SCAN": 4.59}, "level_above_valence_band_eV": {"HSE06": 4.31, "DD-r²SCAN": 4.83, "HISS": 5.1, "r²SCAN": 3.47}, "distance_between_the_minima_u½Å": {"HSE06": 2.28, "DD-r²SCAN": 2.33, "HISS": 2.39, "r²SCAN": 2.15}, "longest_move_of_an_atom_Å": {"HSE06": 0.14, "DD-r²SCAN": 0.14, "HISS": 0.14, "r²SCAN": 0.13}, "part_of_each_relaxation_energy_from_ions_beyond_the_cell_eV": 0.28, "states": [{"charge": -3, "net_spin_μB": 1, "structure_in_HSE06": "One O lies between the sites, with 3 Hf at 2.04 to 2.39 Å and 4 O at 2.43 to 2.64 Å. One O lies between the sites, with 4 Hf at 2.10 to 2.31 Å and 5 O at 2.44 to 2.69 Å. One Os lies 0.54 Å from a 7-fold site of Hf, with 4 O at 1.97 to 2.15 Å and 2 Hf at 2.69 to 2.76 Å. A 3-fold site of O is empty, 3.98 Å from the O, 1.73 Å from the O and 1.60 Å from the Os. A 3-fold site of O is empty, 1.20 Å from the O, 1.26 Å from the O and 4.25 Å from the Os. The two empty sites are 2.79 Å apart.", "relaxation_energy_eV": {"HSE06": 0.94, "DD-r²SCAN": 0.98, "HISS": 1.02, "r²SCAN": 0.87}, "phonon_energy_meV": {"HSE06": 32, "DD-r²SCAN": 32, "HISS": 32, "r²SCAN": 32}, "Huang_Rhys_factor": {"HSE06": 24.0, "DD-r²SCAN": 25.0, "HISS": 26.0, "r²SCAN": 22.0}}, {"charge": -4, "net_spin_μB": 0, "structure_in_HSE06": "One O lies between the sites, with 3 Hf at 2.04 to 2.34 Å and 4 O at 2.42 to 2.63 Å. One O lies between the sites, with 4 Hf at 2.11 to 2.24 Å and 5 O at 2.43 to 2.69 Å. One Os lies 0.60 Å from a 7-fold site of Hf, with 4 O at 2.03 to 2.16 Å and 2 Hf at 2.59 to 2.63 Å. A 3-fold site of O is empty, 4.02 Å from the O, 1.78 Å from the O and 1.55 Å from the Os. A 3-fold site of O is empty, 1.25 Å from the O, 1.21 Å from the O and 4.17 Å from the Os. The two empty sites are 2.79 Å apart.", "relaxation_energy_eV": {"HSE06": 0.94, "DD-r²SCAN": 0.98, "HISS": 1.02, "r²SCAN": 0.85}, "phonon_energy_meV": {"HSE06": 33, "DD-r²SCAN": 34, "HISS": 34, "r²SCAN": 33}, "Huang_Rhys_factor": {"HSE06": 23.0, "DD-r²SCAN": 24.0, "HISS": 25.0, "r²SCAN": 21.0}}], "electron_capture": {"reaction": "Os_Hf(-3) + e⁻ → Os_Hf(-4)", "centre": "repulsive", "energy_released_eV": {"HSE06": 1.41, "DD-r²SCAN": 1.75, "HISS": 1.47, "r²SCAN": 1.11}, "barrier_on_the_curves_eV": {"HSE06": 0.06, "HISS": 0.05, "r²SCAN": 0.02}, "Marcus's_barrier_eV": {"HSE06": 0.06, "DD-r²SCAN": 0.15, "HISS": 0.05, "r²SCAN": 0.02}, "emitted_light_eV": {"HSE06": 0.47, "DD-r²SCAN": 0.77, "HISS": 0.45, "r²SCAN": 0.26}, "its_width_at_0_K_eV": {"DD-r²SCAN": 0.5}, "absorbed_light_that_frees_the_carrier_eV": {"HSE06": 2.35, "DD-r²SCAN": 2.72, "HISS": 2.49, "r²SCAN": 1.98}, "doubts_on_the_cross_section": "A point charge overstates the repulsion of so heavy or weakly screened a carrier.", "direct_multiphonon_cross_section_at_300_K_cm²": {"HSE06": 6e-21, "DD-r²SCAN": 6.1e-22, "HISS": 7.8e-21, "r²SCAN": 1.5e-20}, "its_range_among_the_hybrids_in_decades": 1.1, "in_HSE06": {"coupling_eV_per_u½Å": 0.019, "coupling_taken_at": "Os_Hf(-4)", "Sommerfeld_factor_at_300_K": 4.6e-06, "coefficient_at_300_K_cm³_per_s": 5.6e-14, "cross_section_cm²": {"150 K": 1e-22, "450 K": 4.5e-20}, "its_activation_energy_near_300_K_eV": 0.14}}, "hole_capture": {"reaction": "Os_Hf(-4) + h⁺ → Os_Hf(-3)", "centre": "attractive", "energy_released_eV": {"HSE06": 4.31, "DD-r²SCAN": 4.83, "HISS": 5.1, "r²SCAN": 3.47}, "barrier_rests_on_an_extended_curve_in": "HSE06", "barrier_on_the_curves_eV": {"HSE06": "over 2.5", "DD-r²SCAN": "over 2.5", "HISS": "over 2.5"}, "Marcus's_barrier_eV": {"HSE06": "over 2.5", "DD-r²SCAN": "over 2.5", "HISS": "over 2.5", "r²SCAN": 1.98}, "emitted_light_eV": {"HSE06": 3.37, "DD-r²SCAN": 3.86, "HISS": 4.08, "r²SCAN": 2.61}, "its_width_at_0_K_eV": {"HSE06": 0.5, "DD-r²SCAN": 0.51, "HISS": 0.51, "r²SCAN": 0.49}, "absorbed_light_that_frees_the_carrier_eV": {"HSE06": 5.25, "DD-r²SCAN": 5.81, "HISS": 6.13, "r²SCAN": 4.33}, "doubts_on_the_cross_section": "In HSE06 the capture releases over three times its relaxation energy, where one vibration gives far too little, and other routes usually take over. The coupling along the line is very weak, as it is where symmetry forbids it, so other vibrations, or a band just past the edge, may carry the capture. An attractive centre often captures much faster through its hydrogen-like states.", "direct_multiphonon_cross_section_at_300_K_cm²": {"HSE06": "under 1e-24", "DD-r²SCAN": "under 1e-24", "HISS": "under 1e-24", "r²SCAN": "under 1e-24"}, "in_HSE06": {"coupling_eV_per_u½Å": 0.0004, "coupling_taken_at": "Os_Hf(-3)", "Sommerfeld_factor_at_300_K": 60.0}}, "agreement_between_methods": {"the_level_lies": {"in the gap's upper half": "HSE06, DD-r²SCAN, HISS and r²SCAN"}, "the_lower_barrier_on_the_curves_is": {"the electron's": "HSE06, DD-r²SCAN, HISS and r²SCAN"}, "the_electron's_capture_is": {"inverted": "HSE06, DD-r²SCAN, HISS and r²SCAN"}, "the_hole's_capture_is": {"inverted": "HSE06, DD-r²SCAN, HISS and r²SCAN"}, "range_of_λ_among_the_hybrids_as_percent_of_its_mean": 8}, "atoms_in_HSE06": {"orbital_that_takes_the_carrier": "By Löwdin's projections at x = 0.5 and one k-point, which can make like atoms differ, it has 72% on Os1 (mostly d), and 2% on the half of the atoms that is furthest from the defect.", "bonds_and_near_distances_that_change_most_Å_from_-3_to_-4": ["Hf3–Os1 2.755 → 2.594", "O9–Hf3 2.417 → 2.547", "Hf1–O10 2.513 → 2.607", "Hf6–O5 2.227 → 2.144", "O4–Os1 2.019 → 2.094", "Hf2–O2 2.309 → 2.243"], "columns": "atom | place at x = 0, in Å from the defect's middle | move to x = 1, in Å | moments at x = 0 and 1, in μB | Bader charges likewise", "nearest_atoms": ["O1 | -0.43 0.97 2.34 | -0.01 0.00 0.05 | 0.00 0.00 | -1.34 -1.34", "O2 | 0.35 -0.28 0.41 | 0.01 0.02 0.05 | 0.00 0.00 | -1.39 -1.39", "Os1 | -0.21 -0.84 -2.73 | -0.04 0.03 0.07 | 0.81 0.00 | 0.77 0.41", "Hf1 | 1.79 -1.25 -0.98 | -0.05 0.02 -0.03 | -0.02 0.00 | 2.61 2.55", "Hf2 | 1.39 1.42 1.57 | -0.02 -0.01 -0.01 | 0.00 0.00 | 2.75 2.75", "Hf3 | -0.80 1.01 -0.78 | 0.03 -0.05 -0.06 | -0.01 0.00 | 2.59 2.48", "Hf4 | -1.11 -0.94 2.00 | 0.00 0.01 0.00 | 0.00 0.00 | 2.75 2.75", "O3 | 1.35 -2.02 -2.90 | 0.03 0.04 -0.04 | 0.06 0.00 | -1.26 -1.28", "O4 | 0.74 0.53 -3.86 | 0.03 0.00 -0.04 | 0.05 0.00 | -1.28 -1.29", "O5 | -2.01 0.10 -2.29 | -0.14 0.02 0.01 | 0.04 0.00 | -1.34 -1.34", "O6 | -1.38 -2.49 -2.01 | -0.02 -0.04 -0.01 | 0.01 0.00 | -1.35 -1.35", "Hf5 | -1.55 1.12 4.45 | 0.01 0.00 0.00 | 0.00 0.00 | 2.76 2.76", "O7 | -0.62 -0.66 4.13 | -0.01 -0.01 0.02 | 0.00 0.00 | -1.35 -1.35", "O8 | -2.31 0.07 0.34 | 0.01 0.00 0.01 | 0.00 0.00 | -1.41 -1.42", "O9 | -1.88 2.72 0.54 | -0.03 0.03 0.02 | 0.00 0.00 | -1.41 -1.40", "Hf6 | -3.00 -1.44 -1.03 | 0.04 0.01 -0.01 | 0.01 0.00 | 2.75 2.73", "O10 | 3.23 -2.50 0.66 | 0.02 -0.03 0.02 | 0.00 0.00 | -1.41 -1.40"]}, "curves_in_HSE06": {"columns": "x | Q in u½Å | the cell's energy in eV above its own minimum, of Os_Hf(-3) | of Os_Hf(-4). Brackets mark a point that the curve leaves out, as one charge's electrons are changing their state there or before it, and a dash one that wasn't obtained.", "points": ["-2.11 | -4.80 | 2.585 | (5.032)", "-1.52 | -3.47 | 1.389 | 3.632", "-0.98 | -2.24 | 0.592 | 2.375", "-0.47 | -1.06 | 0.136 | 1.357", "0.00 | 0.00 | 0.000 | 0.653", "0.25 | 0.57 | 0.040 | 0.373", "0.50 | 1.14 | 0.162 | 0.169", "0.75 | 1.71 | 0.367 | 0.043", "1.00 | 2.28 | 0.657 | 0.000", "1.45 | 3.31 | 1.407 | 0.147", "1.91 | 4.35 | 2.464 | 0.610", "2.37 | 5.40 | 3.834 | 1.409", "2.85 | 6.48 | (5.583) | 2.609"]}, "host_crystal": {"primitive_cell_Å": ["5.1136 0.0000 -0.0068", "0.0000 5.1816 0.0000", "-0.8647 0.0000 5.2237"], "supercell_matrix": [[-1, 2, -1], [1, 2, 1], [2, -1, -1]], "nearest_image_Å": 12.4, "means_over_directions_in_r²SCAN": {"optical_permittivity": 4.55, "static_permittivity": 17.6, "mean_longitudinal_optical_phonon_meV": 83}, "masses_of_one_band_and_valley_in_HSE06": {"electron": {"density_of_states": 1.6, "harmonic_mean": 1.3}, "hole": {"density_of_states": 3.1, "harmonic_mean": 2.7}}}, "notes_on_the_results": {"notes_with_values_in_HSE06_unless_they_name_another_method": ["This Os_Hf(-3) lies 0.04 eV above the lowest that was found at that charge. The level between the two charges' lowest states is at 4.35 eV from the valence band's edge.", "Os_Hf(-3) is never the lowest charge (a negative U), by at least 0.35 eV: -2 and -4 are equal at 4.71 eV from the valence band's edge."]}, "run_times": ["HSE06 relaxation and search for lower electronic states in our DFT code, 2 runs (144 atoms): 45 to 46 s each on one H200.", "HSE06 relaxation and search for lower electronic states in our DFT code (144 atoms): 38 s on one H100.", "HSE06 in our DFT code: both charges' relaxations, the points of both curves, and the searches for lower electronic states (144 atoms): 288 s on one H200.", "HSE06 relaxation of the perfect supercell, and band edges in the primitive cell, in our DFT code (144 atoms): 19 s on one H200.", "HSE06 electron–phonon couplings with the band edges in our DFT code (144 atoms): 170 s on one H200.", "DD-r²SCAN in our DFT code: both charges' relaxations, the points of both curves, and the searches for lower electronic states (144 atoms): 352 s on one H200.", "DD-r²SCAN relaxation of the perfect supercell, and band edges in the primitive cell, in our DFT code (144 atoms): 17 s on one H200.", "HISS in our DFT code: both charges' relaxations, the points of both curves, and the searches for lower electronic states (144 atoms): 335 s on one H200.", "HISS relaxation of the perfect supercell, and band edges in the primitive cell, in our DFT code (144 atoms): 49 s on one H200.", "r²SCAN in our DFT code: both charges' relaxations, the points of both curves, and the searches for lower electronic states (144 atoms): 1,239 s on 32 vCPUs (AMD EPYC).", "r²SCAN relaxation of the perfect supercell, and band edges in the primitive cell, in our DFT code (144 atoms): 20 s on 32 vCPUs (AMD EPYC)."]}